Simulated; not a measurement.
{"material": "amorphous SiO₂/largely crystalline HfO₂ with an oxide layer of 75% Ba and 25% Sc", "family": "dipole layers between amorphous silica and largely crystalline hafnia", "design": {"dopant": "Ba", "codopant": "Sc", "share": 25}, "added_cations_1e14_per_cm2": {"Ba": 5.44, "Sc": 1.81}, "method": "Learned potentials made this structure. NEP89 quenched the two films, and PET-MAD relaxed them, and then, with every mass set to 25 u, melted the middle of the stack at 5000 K, held it at 3200 K for 4.5 ps, cooled it to 1400 K in 9 ps and then to 100 K, and relaxed it. r²SCAN at 500 eV (PAW, Γ point, dipole correction) then relaxed it for up to 12 steps, towards 0.12 eV/Å. Atoms tagged 0 stayed where the potentials put them, and those tagged 2 moved as one body. The undoped stacks' and crystalline oxides' values were calculated beforehand in the DFT code, with the same PAW files. A threshold shift is the vacuum step of a blank, which is the same stack with a layer of HfO₂, less this stack's.", "check_against_measurements": "This method missed its check: for six elements, differences between mean shifts were 0.32 V off, where 0.25 was allowed and predicting no change gives 0.44. That supports a large change's direction, and not its size. The other quantities are unchecked. No measured shift was compared for Ba. Measured with Sc alone, in other stacks: −0.05 V for a whole film of its oxide, with fixed charge taken out (Adachi et al., ECS Transactions 11(4), 157, 2007).", "limits": "There is no silicon channel, gate metal or fixed charge, and the layer was put at the interface by hand. The potentials have no explicit long-range electrostatics. PET-MAD's energies favour large dipoles more than r²SCAN's do, so it probably exaggerates differences between layers. The slab's free faces can set its gap. The melt's height is fixed by an assumed volume for each oxide, which the added thickness mostly repeats.", "note": "This is one small glass. Its step scatters from glass to glass by 0.6 to 1.2 V, depending on the layer, so only the mean of many is a prediction. A state's shares are as the DFT code divides it among the atoms, and another division would give other shares.", "zero_of_the_shifts": "The blank only adds HfO₂ to HfO₂, which should shift nothing, yet its vacuum step lies 0.26 ± 0.05 V from that of the stack with no layer, for an unknown cause. So the zero of these shifts is unsure by about that much, and those from the blank were mostly more negative than the measured ones.", "threshold_shift_of_all_cells_V": {"mean": -1.13, "standard_error": 0.088, "cells": 126, "mean_from_the_stack_with_no_layer": -0.873}, "r2SCAN": {"vacuum_step_hafnia_less_silica_eV": -1.404, "slab_gap_eV": 3.923, "highest_filled_state_shares": {"O": 0.95, "Si": 0.01, "Hf": 0.02, "Ba": 0.0, "Sc": 0.01}, "lowest_empty_state_shares": {"O": 0.39, "Si": 0.0, "Hf": 0.61, "Ba": 0.0, "Sc": 0.0}, "threshold_shift_V": 0.488, "largest_force_left_eV_per_angstrom": 0.129, "dopants": {"Ba": {"effective_coordination_number": 5.45, "oxygen_bond_angstrom": 2.71, "share_of_its_oxygens_on_Si": 0.61, "share_of_its_oxygens_on_Hf": 0.45}, "Sc": {"effective_coordination_number": 3.83, "oxygen_bond_angstrom": 1.998, "share_of_its_oxygens_on_Si": 0.62, "share_of_its_oxygens_on_Hf": 0.25}}, "Si_O_Si_bridges": 40, "oxygens_on_one_Si": 16, "O_O_bonds": 0}, "structure_from_the_learned_potentials": {"cell_angstrom": [10.5, 10.5, 30.0], "elements": "O O O O O O O O O O Si O O Si O Si O Si Si Si O O Si O Si Si O O O O O O O O O Si Si Si Si O O O O Si Si Si Si O O O O O O Si O Si Si Si O Si Si O O O Si O O O O O O O O O Hf O O Hf O O O O Hf Hf O Hf Hf O O O O O O O Hf Hf Hf O O O Hf O O O O Hf O O O O O Hf Hf O O O O Hf O O O Hf Hf O O Hf Hf O O O Hf O Hf O O Hf Hf O Hf O Hf O O O O O Ba O O O O Ba Sc Ba Ba Ba Ba O O O Sc", "tags": "11111101011001100110110011000111111010000000110010101101010001010100000021221212222211112112111112211221111222121222221121212211222221111121221111111111111111111", "positions_angstrom": [[0.28, 2.135, 11.851], [2.257, 6.952, 12.453], [8.47, 2.175, 13.356], [1.277, 0.44, 10.267], [9.618, 5.083, 11.496], [0.875, 9.224, 15.702], [4.453, 9.65, 7.026], [8.804, 9.09, 15.876], [8.537, 1.467, 6.577], [8.493, 7.315, 10.635], [3.514, 5.989, 12.34], [7.376, 3.233, 5.264], [0.946, 4.693, 7.266], [3.622, 2.895, 12.728], [5.937, 0.063, 10.816], [6.876, 3.673, 9.188], [5.668, 2.308, 6.789], [4.762, 7.231, 14.88], [1.445, 2.056, 10.645], [7.638, 4.477, 6.305], [7.448, 4.803, 10.202], [6.967, 2.134, 9.698], [7.037, 1.801, 6.05], [3.736, 7.984, 9.085], [7.686, 9.324, 17.191], [10.363, 10.261, 9.782], [4.227, 7.091, 6.678], [0.634, 2.072, 6.858], [2.06, 8.692, 7.16], [7.345, 9.019, 12.4], [3.066, 4.456, 12.726], [4.154, 5.918, 10.817], [4.673, 6.448, 13.402], [10.203, 0.28, 13.987], [9.464, 9.82, 11.048], [10.15, 5.696, 7.29], [8.783, 8.491, 11.726], [1.544, 3.213, 7.596], [5.978, 0.838, 9.437], [6.539, 0.26, 5.673], [0.088, 8.867, 8.992], [5.784, 6.479, 8.655], [7.687, 3.846, 7.803], [4.573, 2.698, 7.915], [5.839, 9.212, 11.705], [4.812, 7.018, 9.834], [0.469, 8.68, 7.41], [9.09, 5.178, 6.165], [5.716, 7.926, 10.782], [5.279, 3.87, 8.83], [4.723, 9.514, 12.777], [10.352, 9.984, 6.634], [2.866, 2.239, 11.395], [10.076, 10.173, 15.529], [9.738, 0.863, 8.764], [10.032, 1.87, 13.368], [5.798, 6.813, 7.048], [8.872, 5.743, 10.279], [4.536, 1.378, 8.871], [9.944, 0.983, 7.164], [3.575, 8.362, 7.496], [9.574, 7.975, 13.02], [6.461, 5.6, 6.219], [6.618, 10.368, 16.66], [6.073, 9.755, 6.889], [3.596, 8.355, 15.184], [9.519, 5.755, 8.783], [6.605, 8.215, 6.737], [3.15, 3.108, 7.255], [6.627, 10.364, 8.305], [1.504, 2.949, 9.183], [10.481, 7.232, 6.893], [4.67, 1.439, 22.918], [0.825, 7.676, 19.948], [1.168, 8.16, 24.308], [1.165, 9.414, 22.725], [4.361, 0.534, 18.915], [6.416, 5.575, 23.207], [0.973, 2.37, 17.537], [1.17, 6.688, 22.92], [6.416, 4.201, 24.678], [8.164, 9.416, 22.725], [9.917, 5.577, 23.208], [4.669, 2.908, 24.309], [1.953, 4.608, 15.81], [1.298, 3.955, 20.543], [10.1, 1.212, 18.567], [9.949, 4.779, 20.846], [8.167, 6.691, 22.918], [6.447, 5.534, 21.062], [3.597, 3.164, 17.348], [1.17, 4.162, 22.728], [6.212, 7.907, 14.857], [6.51, 0.194, 21.109], [2.593, 6.812, 19.614], [1.29, 9.522, 20.57], [3.259, 5.192, 17.135], [2.919, 1.761, 24.735], [2.917, 4.202, 24.686], [1.333, 10.355, 18.718], [8.053, 3.991, 20.419], [9.912, 1.762, 24.735], [2.919, 7.012, 24.736], [5.99, 8.542, 19.896], [3.116, 2.111, 14.072], [6.637, 6.747, 19.252], [4.592, 5.706, 19.061], [6.417, 9.452, 24.683], [8.168, 1.444, 22.909], [4.667, 6.69, 22.916], [2.834, 0.308, 21.135], [9.915, 0.326, 23.208], [4.716, 4.289, 20.615], [6.416, 7.01, 24.735], [9.917, 7.012, 24.734], [4.673, 9.415, 22.723], [4.664, 4.163, 22.727], [2.917, 0.326, 23.208], [3.25, 8.481, 20.39], [0.891, 2.115, 19.979], [1.166, 1.439, 22.925], [2.657, 1.644, 18.634], [4.669, 8.16, 24.307], [8.69, 2.441, 19.26], [2.918, 9.453, 24.677], [8.167, 2.91, 24.304], [4.671, 9.947, 20.537], [6.205, 3.054, 20.302], [8.167, 4.168, 22.722], [6.422, 1.759, 24.732], [8.166, 8.16, 24.309], [9.916, 4.204, 24.679], [6.42, 0.323, 23.207], [1.653, 5.052, 18.848], [3.26, 3.042, 20.066], [1.993, 2.559, 15.741], [8.019, 9.376, 20.532], [2.612, 7.238, 17.651], [1.167, 2.912, 24.312], [2.793, 0.739, 16.583], [2.918, 5.574, 23.212], [9.912, 9.453, 24.68], [8.327, 7.494, 20.122], [2.862, 5.403, 21.146], [7.343, 7.775, 17.568], [9.875, 10.318, 20.882], [6.282, 1.995, 17.991], [0.418, 2.73, 14.435], [8.594, 5.853, 14.749], [7.773, 5.092, 18.791], [9.724, 0.807, 16.595], [0.427, 5.436, 13.609], [8.111, 7.619, 14.492], [6.077, 0.664, 14.172], [7.237, 4.367, 12.938], [9.898, 6.426, 18.061], [2.144, 9.386, 12.999], [4.616, 6.012, 15.976], [5.212, 2.792, 12.719], [8.456, 9.984, 18.548], [2.581, 9.221, 16.681]]}, "structure_after_r2SCAN": {"cell_angstrom": [10.5, 10.5, 30.0], "elements": "O O O O O O O O O O Si O O Si O Si O Si Si Si O O Si O Si Si O O O O O O O O O Si Si Si Si O O O O Si Si Si Si O O O O O O Si O Si Si Si O Si Si O O O Si O O O O O O O O O Hf O O Hf O O O O Hf Hf O Hf Hf O O O O O O O Hf Hf Hf O O O Hf O O O O Hf O O O O O Hf Hf O O O O Hf O O O Hf Hf O O Hf Hf O O O Hf O Hf O O Hf Hf O Hf O Hf O O O O O Ba O O O O Ba Sc Ba Ba Ba Ba O O O Sc", "tags": "11111101011001100110110011000111111010000000110010101101010001010100000021221212222211112112111112211221111222121222221121212211222221111121221111111111111111111", "positions_angstrom": [[0.313, 2.278, 11.704], [2.293, 7.003, 12.334], [8.694, 2.615, 13.405], [1.316, 0.444, 10.235], [9.564, 5.167, 11.518], [1.249, 9.523, 15.343], [4.453, 9.65, 7.026], [9.179, 9.418, 15.727], [8.537, 1.467, 6.577], [8.464, 7.358, 10.611], [3.5, 5.985, 12.202], [7.376, 3.233, 5.264], [0.946, 4.693, 7.266], [3.783, 2.993, 12.492], [5.827, 0.086, 10.803], [6.876, 3.673, 9.188], [5.668, 2.308, 6.789], [5.027, 7.202, 14.635], [1.501, 2.062, 10.59], [7.638, 4.477, 6.305], [7.444, 4.827, 10.181], [6.984, 2.124, 9.675], [7.037, 1.801, 6.05], [3.736, 7.984, 9.085], [8.002, 9.725, 16.923], [10.392, 10.266, 9.78], [4.227, 7.091, 6.678], [0.634, 2.072, 6.858], [2.06, 8.692, 7.16], [7.4, 9.218, 12.251], [3.022, 4.456, 12.54], [4.13, 5.883, 10.693], [4.695, 6.369, 13.234], [10.29, 0.48, 13.749], [9.594, 9.789, 11.091], [10.15, 5.696, 7.29], [8.785, 8.507, 11.735], [1.544, 3.213, 7.596], [5.978, 0.838, 9.437], [6.539, 0.26, 5.673], [0.088, 8.867, 8.992], [5.784, 6.479, 8.655], [7.687, 3.846, 7.803], [4.573, 2.698, 7.915], [5.869, 9.231, 11.693], [4.821, 7.028, 9.815], [0.469, 8.68, 7.41], [9.09, 5.178, 6.165], [5.695, 7.917, 10.812], [5.279, 3.87, 8.83], [4.812, 9.552, 12.809], [10.352, 9.984, 6.634], [2.938, 2.171, 11.328], [10.421, 10.45, 15.304], [9.738, 0.863, 8.764], [10.197, 2.091, 13.26], [5.798, 6.813, 7.048], [8.853, 5.787, 10.263], [4.536, 1.378, 8.871], [9.944, 0.983, 7.164], [3.575, 8.362, 7.496], [9.501, 7.913, 13.04], [6.461, 5.6, 6.219], [6.957, 10.723, 16.272], [6.073, 9.755, 6.889], [3.992, 8.407, 15.013], [9.519, 5.755, 8.783], [6.605, 8.215, 6.737], [3.15, 3.108, 7.255], [6.627, 10.364, 8.305], [1.504, 2.949, 9.183], [10.481, 7.232, 6.893], [5.092, 1.846, 22.6], [1.259, 7.987, 19.704], [1.589, 8.567, 23.99], [1.587, 9.821, 22.406], [4.863, 0.903, 18.624], [6.838, 5.982, 22.889], [1.429, 2.645, 17.347], [1.592, 7.095, 22.602], [6.838, 4.607, 24.36], [8.585, 9.823, 22.407], [10.339, 5.984, 22.89], [5.091, 3.315, 23.991], [2.325, 4.756, 15.546], [1.711, 4.292, 20.268], [10.516, 1.534, 18.37], [10.364, 5.152, 20.525], [8.588, 7.098, 22.599], [6.851, 5.925, 20.754], [4.027, 3.369, 17.117], [1.592, 4.569, 22.41], [6.572, 7.572, 14.389], [6.931, 0.568, 20.809], [3.024, 7.163, 19.303], [1.712, 9.824, 20.277], [3.559, 5.335, 16.918], [3.341, 2.168, 24.417], [3.338, 4.608, 24.368], [1.729, 10.66, 18.46], [8.462, 4.362, 20.111], [10.334, 2.169, 24.417], [3.341, 7.419, 24.417], [6.412, 8.89, 19.61], [3.58, 2.206, 13.912], [7.02, 7.092, 18.92], [5.0, 6.053, 18.772], [6.838, 9.859, 24.365], [8.589, 1.85, 22.591], [5.089, 7.097, 22.598], [3.257, 0.688, 20.787], [10.336, 0.733, 22.89], [5.133, 4.649, 20.312], [6.838, 7.416, 24.416], [10.339, 7.418, 24.416], [5.095, 9.822, 22.405], [5.086, 4.57, 22.408], [3.338, 0.733, 22.89], [3.68, 8.848, 20.038], [1.291, 2.447, 19.763], [1.588, 1.845, 22.606], [3.092, 1.903, 18.46], [5.09, 8.567, 23.989], [9.117, 2.826, 18.97], [3.339, 9.86, 24.358], [8.589, 3.317, 23.986], [5.11, 10.308, 20.231], [6.62, 3.425, 19.994], [8.589, 4.575, 22.404], [6.844, 2.166, 24.414], [8.588, 8.567, 23.991], [10.337, 4.61, 24.361], [6.841, 0.73, 22.889], [2.082, 5.348, 18.565], [3.664, 3.394, 19.821], [2.383, 2.701, 15.529], [8.41, 9.716, 20.23], [2.944, 7.51, 17.349], [1.589, 3.318, 23.994], [3.192, 0.929, 16.372], [3.34, 5.98, 22.894], [10.334, 9.86, 24.362], [8.727, 7.856, 19.733], [3.278, 5.778, 20.843], [7.602, 8.156, 17.171], [10.28, 10.678, 20.51], [6.727, 2.406, 17.633], [0.804, 2.792, 14.237], [9.353, 6.143, 15.378], [8.131, 5.431, 18.482], [10.213, 1.094, 16.386], [0.541, 5.471, 13.552], [8.463, 7.671, 14.812], [6.212, 0.978, 13.845], [7.219, 4.718, 12.904], [10.345, 6.611, 17.757], [2.266, 9.474, 12.763], [4.995, 6.042, 15.788], [5.365, 3.088, 12.286], [8.706, 10.402, 18.273], [2.956, 9.419, 16.385]]}, "run_times": ["melt and quench of 2 cells with the learned potential PET-MAD, 64 runs (161 atoms): 2,143 to 4,355 s each on 4 vCPUs (AMD EPYC, Intel Xeon).", "r²SCAN relaxation, 127 runs (161 atoms): 105 to 1,159 s each on 16 vCPUs (AMD EPYC, Intel Xeon).", "HSE06 single point, 4 runs (161 atoms): 403 to 1,160 s each on 16 vCPUs (AMD EPYC, Intel Xeon)."]}